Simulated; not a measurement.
{"formula": "Na2LiAs", "space_group": "P6_3/mmc", "property": "band gap", "method": {"name": "HSE06, without phonons or spin–orbit coupling, but for the values that name the coupling", "program": "dft", "known_error": "In our tests on 150 semiconductors to which it gave 1 to 4 eV, HSE06 missed the measured gap by 0.3 eV on average, and was up to about 1 eV too narrow in ionic ones."}, "notes": ["In our tests on 16 gaps under 4 eV, HSE06 with the coupling was 0.2 eV narrower than measured on average, and it can be 1 eV narrower in an ionic crystal."], "values": {"band_gap_eV": 1.14, "gap_type": "direct", "valence_top_at": "Γ", "conduction_bottom_at": "Γ", "least_direct_gap_eV": 1.14, "band_gap_with_spin_orbit_eV": 1.07}, "structure": {"cell": {"a": 4.668, "c": 9.108}, "sites": [["Na", "4f", "1/3", "2/3", 0.5859], ["Li", "2b", 0, 0, 0.25], ["As", "2c", "1/3", "2/3", 0.25]], "relaxed_in": "r²SCAN", "starting_structure": "a calculated one, made by putting other elements into a structure from the Materials Project or the Crystallography Open Database and relaxing it with the learned potential PET-OMat"}, "ground_state": {"method": "r²SCAN", "program": "dft", "energy_above_hull_meV_per_atom": 0, "band_gap_eV": 1.04, "magnetic_order": "none"}, "notes_on_the_results": {"notes": ["The gap with spin–orbit coupling is HSE06's, less the 0.07 eV that the coupling takes from the gap in r²SCAN on this structure."]}, "run_times": {"this_property": ["HSE06 single point with band energies (8 atoms, 108 k-points, bands at 1 k-point): 14 s on 16 vCPUs (AMD EPYC).", "r²SCAN+SOC single point with band energies (8 atoms, 75 k-points, with a search for the band edges over many further k-points): 6 s on 16 vCPUs (AMD EPYC).", "Together these used 5.3 vCPU-minutes.", "Of these, the runs added for a study of the band edges with spin–orbit coupling (methods run: r²SCAN+SOC) used 96 vCPU-seconds.", "A calculation may also rest on runs that weren't added for it."]}}